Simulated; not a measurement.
{"formula": "Mg5Ga2Sn2", "space_group": "Cmce", "property": "Bader charges", "method": {"name": "r²SCAN, with Bader's analysis of the density", "program": "our DFT code", "known_error": "In our tests on over 100 crystals, our DFT code's and VASP's mean charges of an element differed by 0.01 e in the median, and by about 0.3 e at most, in perchlorates, where our DFT code's match a calculation with all the electrons."}, "notes": ["A Bader charge is not an oxidation state: in a salt it's usually smaller, and in an alloy it also counts how the atoms share the space.", "Our own script averages the atoms' charges, and gives any maximum of the density on a bond between two like atoms of a non-metal or metalloid to those atoms.", "Electrons between the atoms, as in an electride, count as an atom's unless the density has a maximum there.", "The values leave out spin–orbit coupling."], "structure": {"cell": {"a": 16.56, "b": 6.9, "c": 6.911}, "sites": [["Mg", "4a", 0, 0, 0], ["Mg", "16g", 0.1215, 0.1721, 0.3277], ["Ga", "8f", 0, 0.1287, 0.6308], ["Sn", "8d", 0.2292, 0, 0]], "relaxed_in": "r²SCAN", "starting_structure": "a calculated one from the Alexandria database"}, "values": {"mean_charges_e": {"Mg": 1.49, "Ga": -2.27, "Sn": -1.46}, "mean_basin_volumes_Å3": {"Mg": 7.6, "Ga": 37.1, "Sn": 42.5}}, "ground_state": {"method": "r²SCAN", "program": "our DFT code", "energy_above_hull_meV_per_atom": 114, "magnetic_order": "none"}, "run_times": {"this_property": ["Our DFT code, r²SCAN single point with Bader charges (18 atoms, 216 k-points): 21 s on 16 vCPUs (AMD EPYC)."]}}